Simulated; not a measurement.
{"material": "amorphous SiO₂/largely crystalline HfO₂ with an oxide layer of 50% Mg and 50% Po, at 10.9×10¹⁴ cations/cm²", "family": "thinner and thicker dipole layers between amorphous silica and largely crystalline hafnia", "design": {"dopant": "Mg", "codopant": "Po", "share": 50, "cations": 12}, "added_cations_1e14_per_cm2": {"Mg": 5.44, "Po": 5.44}, "method": "Learned potentials made this structure. NEP89 quenched the two films, and PET-MAD relaxed them, and then, with every mass set to 25 u, melted the middle of the stack at 5000 K, held it at 3200 K for 4.5 ps, cooled it to 1400 K in 9 ps and then to 100 K, and relaxed it. r²SCAN at 500 eV (PAW, Γ point, dipole correction) then relaxed it for up to 12 steps, towards 0.12 eV/Å. Atoms tagged 0 stayed where the potentials put them, and those tagged 2 moved as one body. The undoped stacks' and crystalline oxides' values were calculated beforehand in the DFT code, with the same PAW files. A threshold shift is the vacuum step of a blank, which is the same stack with a layer of HfO₂, less this stack's. The blank's layer has as many cations as this one. What HSE06 adds to the blank is taken from a blank with eight. No cell was tested for whether bonds still join the silica to the hafnia.", "check_against_measurements": "At this dose the method failed its check. With La, Al and Y, mean shifts from the blank were 0.37 V off, where predicting no shift gives 0.29, though the three came out in the measured order. From the stack with no layer, which wasn't the check's zero, they were 0.20 V off. The measured values were interpolated or scaled from other doses, and the other elements and quantities are unchecked at this one. Measured with Mg alone, in other stacks: −0.2 V (Ritzenthaler et al., ICICDT 2015) and −0.5 V (Sato et al., VLSI Symposium 2008), both at unknown doses. No measured shift was compared for Po.", "limits": "There is no silicon channel, gate metal or fixed charge, and the layer was put at the interface by hand. The potentials have no explicit long-range electrostatics. PET-MAD's energies favour large dipoles more than r²SCAN's do, so it probably exaggerates differences between layers. The slab's free faces can set its gap. The melt's height is fixed by an assumed volume for each oxide, which the added thickness mostly repeats.", "note": "This is one small glass. Its step scatters from glass to glass by 0.6 to 1.2 V, depending on the layer, so only the mean of many is a prediction. A state's shares are as the DFT code divides it among the atoms, and another division would give other shares.", "zero_of_the_shifts": "The blank only adds HfO₂ to HfO₂, which should shift nothing, yet its vacuum step lies 0.41 ± 0.05 V from that of the stack with no layer, for an unknown cause. So the zero of these shifts is unsure by about that much, and those from the blank were mostly more negative than the measured ones.", "threshold_shift_of_all_cells_V": {"mean": -0.661, "standard_error": 0.072, "cells": 127, "mean_from_the_stack_with_no_layer": -0.252}, "r2SCAN": {"vacuum_step_hafnia_less_silica_eV": -0.206, "slab_gap_eV": 2.626, "highest_filled_state_shares": {"O": 0.94, "Si": 0.0, "Hf": 0.03, "Mg": 0.02, "Po": 0.0}, "lowest_empty_state_shares": {"O": 0.53, "Si": 0.03, "Hf": 0.0, "Mg": 0.01, "Po": 0.43}, "threshold_shift_V": -0.805, "largest_force_left_eV_per_angstrom": 0.165, "dopants": {"Mg": {"effective_coordination_number": 4.15, "oxygen_bond_angstrom": 2.009, "share_of_its_oxygens_on_Si": 0.48, "share_of_its_oxygens_on_Hf": 0.33}, "Po": {"effective_coordination_number": 3.08, "oxygen_bond_angstrom": 2.026, "share_of_its_oxygens_on_Si": 0.44, "share_of_its_oxygens_on_Hf": 0.22}}, "Si_O_Si_bridges": 40, "oxygens_on_one_Si": 16, "O_O_bonds": 0}, "structure_from_the_learned_potentials": {"cell_angstrom": [10.5, 10.5, 30.0], "elements": "O O Si O O O O O O Si Si O Si Si Si O O O Si O O O Si O O O Si Si O O Si O O O Si O Si O O Si O O O O O Si O Si O Si Si O O Si Si Si O O O O O Si O O O O Si Si O O O O Hf O O Hf Hf O O Hf O O O Hf O O O O O O O O O Hf O O O Hf Hf O O Hf O Hf O O Hf O Hf O Hf O O O Hf O Hf Hf O O O O O Hf Hf O Hf Hf Hf Hf O O O O O O Hf O O O O Hf O O O O Mg Mg O O Po Po O O Po Mg O Mg O O O Po Po O O O O Po O O Mg O O Mg", "tags": "011110111000001011111011111000010110111000100010011000110110111011010101211221211111222112112222112221111222212121111222221121121111112211222222111111111111111111111111111111", "positions_angstrom": [[4.499, 5.243, 8.071], [1.978, 2.548, 9.726], [2.342, 6.748, 15.784], [3.553, 5.182, 10.475], [5.788, 7.31, 12.99], [5.368, 9.921, 7.901], [10.16, 4.645, 13.151], [9.563, 0.368, 9.959], [9.529, 8.175, 9.427], [0.792, 3.009, 8.722], [7.914, 2.068, 6.447], [8.447, 5.785, 8.581], [2.76, 0.124, 5.707], [0.438, 2.083, 5.937], [8.708, 6.811, 9.82], [2.792, 8.955, 5.294], [2.978, 8.621, 12.104], [7.412, 7.369, 10.64], [10.201, 6.064, 12.42], [5.512, 4.081, 17.262], [9.549, 9.2, 11.9], [0.823, 3.657, 5.552], [6.271, 8.851, 13.358], [6.132, 0.781, 9.892], [9.473, 5.916, 10.961], [8.395, 2.036, 11.767], [1.988, 2.171, 11.298], [3.788, 9.513, 8.095], [1.086, 4.467, 8.003], [6.609, 2.054, 5.442], [2.963, 7.455, 6.124], [6.099, 5.068, 10.189], [4.731, 3.863, 5.817], [5.13, 4.372, 12.595], [4.754, 5.829, 9.558], [4.02, 1.155, 5.289], [2.394, 7.305, 12.884], [9.44, 7.113, 13.455], [6.134, 9.707, 12.018], [8.201, 5.135, 7.124], [9.337, 1.757, 5.694], [6.716, 5.608, 6.555], [0.406, 1.967, 11.758], [8.079, 3.522, 7.152], [2.84, 0.066, 7.326], [6.01, 0.874, 8.317], [2.211, 7.711, 14.45], [5.057, 2.26, 5.975], [9.622, 5.495, 6.354], [9.582, 1.811, 10.709], [3.633, 4.682, 12.002], [3.342, 8.028, 7.602], [1.396, 0.926, 5.247], [5.08, 5.308, 6.542], [2.605, 9.708, 10.95], [5.736, 10.168, 16.029], [7.493, 1.018, 7.638], [2.667, 0.718, 11.579], [3.18, 5.906, 12.952], [1.676, 6.366, 6.141], [4.898, 7.377, 9.716], [9.331, 8.77, 13.446], [9.899, 2.945, 9.581], [4.261, 6.503, 5.744], [3.661, 9.685, 9.725], [1.047, 6.895, 12.091], [0.707, 5.04, 6.491], [10.058, 9.381, 10.39], [0.707, 1.94, 7.519], [3.484, 10.268, 18.906], [5.08, 1.998, 7.588], [7.3, 7.603, 18.977], [9.072, 4.715, 23.214], [5.478, 4.946, 21.068], [9.009, 9.654, 17.384], [3.821, 2.128, 24.32], [7.321, 2.129, 24.322], [7.953, 2.087, 18.478], [5.57, 6.077, 24.695], [2.039, 8.728, 18.865], [2.11, 10.258, 21.151], [1.998, 7.55, 20.532], [7.805, 8.971, 13.893], [9.052, 8.925, 19.363], [0.317, 8.851, 22.938], [9.074, 3.273, 24.744], [3.82, 8.851, 22.935], [4.653, 0.928, 16.145], [0.46, 4.948, 19.107], [3.825, 6.129, 22.736], [7.3, 10.128, 19.299], [9.128, 10.206, 21.07], [7.315, 8.85, 22.937], [9.065, 9.963, 23.221], [7.319, 6.131, 22.736], [9.066, 0.829, 24.694], [2.084, 2.234, 20.779], [0.303, 6.354, 20.628], [5.568, 9.967, 23.224], [7.325, 3.6, 22.928], [2.07, 3.27, 24.738], [0.391, 1.016, 20.603], [7.29, 4.703, 19.265], [5.431, 3.74, 19.377], [9.152, 4.947, 21.016], [0.321, 6.131, 22.735], [5.573, 4.717, 23.213], [5.57, 0.832, 24.7], [0.318, 7.374, 24.324], [9.033, 2.281, 20.833], [3.819, 7.375, 24.324], [3.768, 4.981, 19.129], [9.065, 8.519, 24.749], [5.604, 7.438, 20.848], [9.182, 3.689, 19.318], [2.071, 5.038, 21.102], [7.325, 6.303, 20.596], [0.319, 2.128, 24.318], [2.069, 6.075, 24.691], [3.823, 3.599, 22.926], [2.069, 0.828, 24.691], [0.317, 0.88, 22.735], [5.407, 10.155, 21.018], [7.428, 1.081, 20.628], [7.316, 7.375, 24.325], [7.101, 0.579, 15.846], [2.083, 3.582, 19.242], [2.069, 9.962, 23.219], [5.631, 8.88, 19.331], [3.78, 6.389, 20.608], [9.036, 7.473, 20.89], [3.947, 7.7, 18.971], [3.904, 2.349, 19.046], [6.737, 5.859, 15.438], [3.827, 0.88, 22.737], [2.069, 8.518, 24.747], [3.757, 0.954, 20.598], [0.259, 2.387, 19.03], [7.316, 0.881, 22.738], [0.321, 3.6, 22.924], [5.566, 8.522, 24.753], [2.073, 4.714, 23.213], [9.069, 6.077, 24.693], [5.572, 3.275, 24.739], [1.166, 9.392, 10.319], [2.193, 3.091, 17.34], [9.6, 2.745, 13.35], [6.561, 1.133, 11.743], [5.625, 9.162, 17.248], [1.259, 5.518, 15.775], [6.724, 5.742, 12.022], [5.02, 2.634, 14.821], [0.429, 10.022, 19.225], [1.774, 0.134, 16.556], [1.566, 0.412, 14.63], [3.155, 1.287, 17.462], [8.193, 3.245, 14.751], [0.345, 6.097, 17.509], [9.277, 4.76, 17.217], [5.786, 2.207, 20.636], [0.022, 7.512, 18.836], [8.674, 5.087, 15.305], [8.812, 1.038, 16.86], [10.304, 9.632, 14.387], [0.352, 2.065, 14.78], [5.415, 9.356, 14.644], [3.0, 2.436, 14.664], [5.461, 6.077, 17.025], [2.687, 3.362, 12.117], [5.513, 1.559, 13.295], [1.622, 3.536, 15.595], [1.938, 7.572, 17.114], [3.845, 6.087, 15.786], [5.828, 8.949, 10.257]]}, "structure_after_r2SCAN": {"cell_angstrom": [10.5, 10.5, 30.0], "elements": "O O Si O O O O O O Si Si O Si Si Si O O O Si O O O Si O O O Si Si O O Si O O O Si O Si O O Si O O O O O Si O Si O Si Si O O Si Si Si O O O O O Si O O O O Si Si O O O O Hf O O Hf Hf O O Hf O O O Hf O O O O O O O O O Hf O O O Hf Hf O O Hf O Hf O O Hf O Hf O Hf O O O Hf O Hf Hf O O O O O Hf Hf O Hf Hf Hf Hf O O O O O O Hf O O O O Hf O O O O Mg Mg O O Po Po O O Po Mg O Mg O O O Po Po O O O O Po O O Mg O O Mg", "tags": "011110111000001011111011111000010110111000100010011000110110111011010101211221211111222112112222112221111222212121111222221121121111112211222222111111111111111111111111111111", "positions_angstrom": [[4.499, 5.243, 8.071], [1.974, 2.538, 9.726], [2.238, 6.598, 15.801], [3.543, 5.048, 10.452], [5.788, 7.183, 12.938], [5.368, 9.921, 7.901], [10.072, 4.62, 13.118], [9.561, 0.353, 9.922], [9.518, 8.169, 9.401], [0.792, 3.009, 8.722], [7.914, 2.068, 6.447], [8.447, 5.785, 8.581], [2.76, 0.124, 5.707], [0.438, 2.083, 5.937], [8.683, 6.819, 9.807], [2.792, 8.955, 5.294], [2.92, 8.585, 12.138], [7.368, 7.359, 10.594], [10.146, 6.04, 12.418], [5.388, 3.755, 17.217], [9.512, 9.185, 11.87], [0.823, 3.657, 5.552], [6.18, 8.747, 13.321], [6.122, 0.787, 9.889], [9.425, 5.922, 10.954], [8.365, 2.0, 11.722], [1.974, 2.134, 11.292], [3.788, 9.513, 8.095], [1.086, 4.467, 8.003], [6.609, 2.054, 5.442], [2.963, 7.455, 6.124], [6.104, 5.044, 10.15], [4.731, 3.863, 5.817], [5.15, 4.333, 12.55], [4.719, 5.772, 9.574], [4.02, 1.155, 5.289], [2.364, 7.24, 12.901], [9.355, 7.093, 13.416], [6.01, 9.621, 11.995], [8.201, 5.135, 7.124], [9.337, 1.757, 5.694], [6.716, 5.608, 6.555], [0.391, 1.922, 11.73], [8.079, 3.522, 7.152], [2.84, 0.066, 7.326], [6.01, 0.874, 8.317], [2.154, 7.589, 14.475], [5.057, 2.26, 5.975], [9.622, 5.495, 6.354], [9.57, 1.79, 10.684], [3.637, 4.613, 11.997], [3.342, 8.028, 7.602], [1.396, 0.926, 5.247], [5.08, 5.308, 6.542], [2.595, 9.662, 10.956], [5.611, 9.854, 16.068], [7.493, 1.018, 7.638], [2.65, 0.678, 11.574], [3.187, 5.865, 12.907], [1.676, 6.366, 6.141], [4.789, 7.319, 9.804], [9.243, 8.741, 13.406], [9.895, 2.943, 9.574], [4.261, 6.503, 5.744], [3.644, 9.656, 9.723], [1.014, 6.837, 12.111], [0.707, 5.04, 6.491], [10.046, 9.37, 10.367], [0.707, 1.94, 7.519], [3.25, 10.018, 18.814], [5.08, 1.998, 7.588], [7.212, 7.131, 18.941], [8.98, 4.214, 23.181], [5.396, 4.471, 21.036], [8.856, 9.017, 17.308], [3.728, 1.628, 24.287], [7.228, 1.628, 24.289], [8.06, 1.605, 18.328], [5.477, 5.577, 24.662], [1.929, 8.423, 19.077], [2.011, 9.723, 21.032], [1.902, 7.08, 20.645], [7.713, 8.946, 13.827], [8.96, 8.476, 19.353], [0.224, 8.351, 22.905], [8.981, 2.772, 24.711], [3.728, 8.35, 22.902], [4.533, 0.633, 16.161], [0.354, 4.576, 19.072], [3.732, 5.628, 22.703], [7.239, 9.711, 19.245], [9.033, 9.742, 21.054], [7.222, 8.349, 22.904], [8.973, 9.463, 23.188], [7.226, 5.63, 22.703], [8.974, 0.328, 24.661], [2.005, 1.767, 20.814], [0.209, 5.912, 20.637], [5.476, 9.467, 23.191], [7.232, 3.1, 22.895], [1.977, 2.77, 24.704], [0.28, 0.616, 20.584], [7.218, 4.234, 19.212], [5.34, 3.343, 19.332], [9.064, 4.476, 20.976], [0.228, 5.631, 22.702], [5.481, 4.216, 23.18], [5.477, 0.332, 24.668], [0.225, 6.874, 24.291], [8.945, 1.832, 20.769], [3.726, 6.874, 24.291], [3.735, 4.696, 19.068], [8.972, 8.018, 24.716], [5.554, 6.972, 20.832], [9.117, 3.259, 19.238], [1.999, 4.554, 21.046], [7.254, 5.814, 20.579], [0.226, 1.627, 24.285], [1.976, 5.575, 24.658], [3.73, 3.099, 22.893], [1.976, 0.328, 24.658], [0.224, 0.38, 22.702], [5.308, 9.702, 20.964], [7.352, 0.621, 20.628], [7.223, 6.874, 24.292], [6.994, 0.247, 15.957], [1.988, 3.214, 19.3], [1.976, 9.462, 23.186], [5.606, 8.434, 19.333], [3.699, 5.999, 20.627], [8.928, 7.012, 20.862], [3.818, 7.431, 19.086], [3.764, 2.029, 19.049], [6.602, 5.697, 15.558], [3.734, 0.38, 22.704], [1.976, 8.017, 24.714], [3.664, 0.546, 20.541], [0.254, 2.026, 19.05], [7.224, 0.38, 22.705], [0.228, 3.1, 22.891], [5.473, 8.021, 24.72], [1.98, 4.214, 23.18], [8.977, 5.577, 24.66], [5.479, 2.774, 24.706], [1.154, 9.357, 10.322], [2.107, 2.916, 17.334], [9.482, 2.751, 13.322], [6.527, 1.046, 11.753], [5.462, 8.799, 17.246], [1.129, 5.385, 15.727], [6.71, 5.66, 11.974], [4.97, 2.341, 14.927], [0.23, 9.712, 19.127], [1.498, 0.11, 16.429], [1.439, 0.402, 14.531], [2.956, 1.026, 17.438], [8.022, 3.265, 14.614], [0.3, 5.792, 17.527], [9.194, 4.475, 17.175], [5.722, 1.742, 20.498], [0.015, 7.155, 18.904], [8.536, 5.008, 15.368], [8.818, 0.414, 16.822], [10.174, 9.622, 14.374], [0.278, 2.051, 14.672], [5.3, 9.139, 14.623], [2.966, 2.266, 14.681], [5.241, 5.754, 17.088], [2.682, 3.298, 12.148], [5.464, 1.445, 13.302], [1.571, 3.416, 15.594], [1.891, 7.377, 17.158], [3.702, 5.825, 15.776], [5.827, 8.847, 10.243]]}, "run_times": ["melt and quench of 2 cells with the learned potential PET-MAD, 64 runs (174 atoms): 2,159 to 5,844 s each on 4 vCPUs (AMD EPYC, Intel Xeon).", "r²SCAN relaxation, 128 runs (174 atoms): 508 to 2,954 s each on 16 vCPUs (AMD EPYC, Intel Xeon).", "HSE06 single point, 4 runs (174 atoms): 959 to 1,443 s each on 16 vCPUs (AMD EPYC)."]}